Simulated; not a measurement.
{"formula": "Hf2FeRu", "space_group": "P4/mmm", "property": "Bader charges", "method": {"name": "r²SCAN, with Bader's analysis of the density", "program": "our DFT code", "known_error": "In our tests on over 100 crystals, our DFT code's and VASP's mean charges of an element differed by 0.01 e in the median, and by about 0.3 e at most, in perchlorates, where our DFT code's match a calculation with all the electrons."}, "notes": ["A Bader charge is not an oxidation state: in a salt it's usually smaller, and in an alloy it also counts how the atoms share the space.", "Our own script averages the atoms' charges, and gives any maximum of the density on a bond between two like atoms of a non-metal or metalloid to those atoms.", "Electrons between the atoms, as in an electride, count as an atom's unless the density has a maximum there.", "The values leave out spin–orbit coupling.", "The remaining notes are on the crystal's structure and ground state.", "r²SCAN puts the magnetic metals Cr, Fe and Co too low in energy beside many of their compounds, so one that has been made can seem unstable, most of all where that element is among its competing phases.", "r²SCAN can give a metal moments that are too large, or that the real one lacks, and can choose the wrong order."], "values": {"mean_charges_e": {"Hf": 1.42, "Fe": -1.06, "Ru": -1.78}, "mean_basin_volumes_Å3": {"Hf": 13.4, "Fe": 16.8, "Ru": 21.3}}, "structure": {"cell": {"a": 4.508, "c": 3.196}, "sites": [["Hf", "2e", 0, 0.5, 0.5], ["Fe", "1a", 0, 0, 0], ["Ru", "1c", 0.5, 0.5, 0]], "relaxed_in": "r²SCAN", "starting_structure": "a calculated one from the Alexandria database"}, "ground_state": {"method": "r²SCAN", "program": "our DFT code", "energy_above_hull_meV_per_atom": 45, "magnetic_order": "antiferromagnetic"}, "run_times": {"this_property": ["Our DFT code, r²SCAN single point with Bader charges (8 atoms, 640 k-points, spin-polarised): 3.2 min on 4 vCPUs (Intel Xeon)."]}}